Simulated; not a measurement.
{"formula": "Sr3Cu2Sc2O5S2", "space_group": "I4/mmm", "property": "a calculation that gave no result", "of": "the paramagnet's gap, local moments and mass enhancement, from its d electrons' repulsion", "method": {"name": "DFT+DMFT, starting from the crystal as relaxed in r²SCAN", "program": "Quantum ESPRESSO 7.5", "settings": {"double_counting": "following", "bands": "pbesol", "kelvin": 600, "anion_u": true}, "in_general": "Dynamical mean-field theory solves open d shells' density–density repulsion by quantum Monte Carlo, without magnetic order, spin–orbit coupling or correlations between atoms. It starts from DFT, with a fixed U lowering anions' p levels. U is from linear response (±0.5 eV), and J 70% of the atom's. Gaps are mostly within 1 eV of measurement (Fe₂O₃'s is nearly doubled), γ within about threefold. Some Mott insulators stay metallic. This calculation starts from PBEsol's bands. In our tests its gaps on r²SCAN's and PBEsol's bands differed by up to about 0.8 eV, either way. On r²SCAN's its γ was lower in 9 of 10 metals, typically by 15%, and so further below measurement in 8. On r²SCAN's bands over a third of the high-spin oxides of Mn, Fe and Co didn't settle, and so got no values. On PBEsol's, the fluoride MnF₂'s gap is 2 to 4 eV too narrow. Quantum ESPRESSO gives the bands and U. TRIQS gives the orbitals and lattice sums, and w2dynamics the Monte Carlo, which TRIQS repeats. Our own scripts run the loop, fit the self-energy, and derive gaps, masses and γ."}, "notes": ["Its times may leave out other runs that it had begun."], "structure": {"cell": {"a": 4.068, "c": 25.936}, "sites": [["Sr", "2a", 0, 0, 0], ["Sr", "4e", 0, 0, 0.1445], ["Cu", "4d", 0, 0.5, 0.25], ["Sc", "4e", 0, 0, 0.4237], ["O", "2b", 0, 0, 0.5], ["O", "8g", 0, 0.5, 0.0864], ["S", "4e", 0, 0, 0.3009]], "relaxed_in": "r²SCAN", "starting_structure": "a measured one from the Crystallography Open Database"}, "notes_on_the_results": {"notes": ["In PBEsol without spin, the d shell of Cu has under 0.25 states in the nearest 1.5 eV of the filled bands or of the empty ones. That is this method's cut-off, so it finds no open shell to correlate."]}, "run_times": {"this_calculation": ["Quantum ESPRESSO, PBEsol ground state with its orbital projections (14 atoms): 38 s on 16 vCPUs (Intel Xeon)."]}}